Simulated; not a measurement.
{"formula": "LiAg5Br2Cl4", "space_group": "Amm2", "property": "Bader charges", "method": {"name": "r²SCAN+rVV10, with Bader's analysis of the density", "program": "our DFT code", "known_error": "In our tests on over 100 crystals, our DFT code's and VASP's mean charges of an element differed by 0.01 e in the median, and by about 0.3 e at most, in perchlorates, where our DFT code's match a calculation with all the electrons."}, "notes": ["A Bader charge is not an oxidation state: in a salt it's usually smaller, and in an alloy it also counts how the atoms share the space.", "Our own script averages the atoms' charges, and gives any maximum of the density on a bond between two like atoms of a non-metal or metalloid to those atoms.", "The remaining notes are on the crystal's structure and ground state.", "r²SCAN+rVV10 puts Cu's and Ag's filled d levels too high, so such a compound's gap is typically 1 to 2 eV too narrow, and can close."], "values": {"mean_charges_e": {"Li": 0.9, "Ag": 0.55, "Br": -0.49, "Cl": -0.66}, "mean_basin_volumes_Å3": {"Li": 3.5, "Ag": 20.6, "Br": 29.5, "Cl": 28.5}}, "structure": {"cell": {"a": 7.89, "b": 11.641, "c": 6.096}, "sites": [["Li", "2a", 0, 0, 0], ["Ag", "2b", 0.5, 0, -0.0394], ["Ag", "8f", 0.2396, 0.2056, 0.5689], ["Br", "4e", 0.5, 0.1628, 0.2815], ["Cl", "4c", 0.224, 0, 0.7492], ["Cl", "4d", 0, 0.1624, 0.2251]], "relaxed_in": "r²SCAN+rVV10", "starting_structure": "a calculated one from the Alexandria database"}, "ground_state": {"method": "r²SCAN+rVV10", "program": "our DFT code", "energy_above_hull_meV_per_atom": 53, "magnetic_order": "none"}, "run_times": {"this_property": ["Our DFT code, r²SCAN+rVV10 single point with Bader charges (12 atoms, 144 k-points): 50 s on 4 vCPUs (Intel Xeon)."]}}